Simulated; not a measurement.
{"formula": "NiRuSbO6", "space_group": "P-31c", "property": "orbital make-up of the electronic states", "method": {"name": "r²SCAN+U (U = 2.4 eV on Ni), with Löwdin's projections of the states", "program": "our DFT code", "known_error": "In our tests on eleven compounds of Cr to Ni, VASP's U, which acts on other orbitals than our DFT code's, gave the d states 1 to 9 points more of the valence edge, in one made the lowest empty state another band's, and moved the d states' centre up by up to 0.4 eV and the anion's p down by up to 0.6 in the five where those were compared, while another choice of orbitals often changes a share by 10 to 60% of itself."}, "notes": ["Our DFT code projects the states on free atoms' orbitals, made orthogonal by Löwdin's method, and our own script averages over energy, so counts and shares are approximate.", "A shell's centre is the mean energy of the middle 80% of its filled states, over all its element's atoms, and its marks are the means around their 10% and 90% points. Its count includes its share of the bonds, so a formally empty shell has one too.", "What a shell has below the lowest energy that is counted, as in the 2s bands of N, O and F, is left out, so its count can be short.", "Energies are from the valence-band top, and states are counted down to −12 eV, or −17 for Sb 5s. A shell may have gaps between its marks, so its centre is a mean and needn't be a level. Weight in a distant band can pull a mark far out, and the centre too.", "The U lowers the filled states of the shell that it acts on and raises the empty ones, so these figures depend on its size.", "The shares of the highest filled and the lowest empty state are means over any states that are degenerate with them. Those within 0.3 eV can differ, since a flatter band nearby can outweigh that state.", "The rest of the states lies in shells that aren't named, such as most elements' outer s, or in no orbital, as between the atoms. Most metals' empty p shells aren't projected on, so their neighbours' counts and shares take in part of that weight.", "These states are calculated without spin–orbit coupling, which would split Sb 5p.", "The remaining notes are on the crystal's structure and ground state.", "The magnetic orders were compared without spin–orbit coupling, which is strong on Ru, and can change which is lowest.", "r²SCAN+U can choose the wrong magnetic order, or give one to a crystal that really has none."], "caution": "The crystal's structure or ground state is in some doubt; see the notes after the results.", "values": {"filled_shells": {"Ni 3d": {"electrons_per_atom": 8.2, "centre_eV": -3.07, "lower_mark_eV": -5.4, "upper_mark_eV": -1.5}, "Ru 4d": {"electrons_per_atom": 5.6, "centre_eV": -4.12, "lower_mark_eV": -6.7, "upper_mark_eV": -0.5}, "Sb 5s": {"electrons_per_atom": 0.7, "centre_eV": -8.28, "lower_mark_eV": -8.9, "upper_mark_eV": -3.7}, "Sb 5p": {"electrons_per_atom": 1.0, "centre_eV": -5.38, "lower_mark_eV": -6.8, "upper_mark_eV": -2.5}, "O 2p": {"electrons_per_atom": 4.9, "centre_eV": -3.33, "lower_mark_eV": -6.4, "upper_mark_eV": -0.9}}, "shares_within_0.3_eV_of_the_valence_band_top_percent": {"O 2p": 65, "Ru 4d": 29, "Ni 3d": 3, "Sb 5p": 1, "the rest": 2}, "shares_within_0.3_eV_of_the_conduction_band_bottom_percent": {"Ru 4d": 61, "O 2p": 31, "Sb 5s": 2, "Ni 3d": 2, "Sb 5p": 1, "the rest": 3}, "shares_of_the_highest_filled_state_percent": {"O 2p": 62, "Ru 4d": 31, "Ni 3d": 4, "Sb 5p": 1, "the rest": 2}, "shares_of_the_lowest_empty_state_percent": {"Ru 4d": 62, "O 2p": 31, "Sb 5s": 3, "Ni 3d": 1, "the rest": 3}}, "structure": {"cell": {"a": 5.118, "c": 8.76}, "sites": [["Ni", "2b", 0, 0, 0], ["Ru", "2c", "1/3", "2/3", 0.25], ["Sb", "2d", "2/3", "1/3", 0.25], ["O", "12i", 0.0057, 0.3515, 0.1302]], "relaxed_in": "r²SCAN+U (U = 2.4 eV on Ni)", "starting_structure": "a calculated one from the Alexandria database"}, "ground_state": {"method": "r²SCAN+U", "program": "our DFT code", "energy_above_hull_meV_per_atom": 93, "magnetic_order": "antiferromagnetic"}, "notes_on_the_results": {"notes": ["The remaining notes are on the crystal's structure and ground state.", "The crystal has moments on Ru, which has no U, and in our tests on such compounds the gap in r²SCAN+U was typically a third of HSE06's."]}, "run_times": {"this_property": ["Our DFT code, r²SCAN+U single point with density of states (36 atoms, 45 k-points, 539-point k-mesh for the density of states, spin-polarised): 7.2 min on 16 vCPUs (AMD EPYC)."]}}